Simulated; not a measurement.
{"formula": "RbH2SBr", "space_group": "Pmma", "property": "band gap", "method": {"name": "HSE06, without phonons or spin–orbit coupling, but for the values that name the coupling", "program": "dft", "known_error": "In our tests on crystals other than halides to which it gave 4 to 6 eV, HSE06 missed 14 measured band gaps by 0.4 eV on average, nearly always too narrow, and 28 edges of absorption by as much, either way."}, "caution": "The crystal's structure or ground state is in some doubt; see the notes after the results.", "structure": {"cell": {"a": 9.423, "b": 4.913, "c": 5.766}, "sites": [["Rb", "2a", 0, 0, 0], ["H", "4k", 0.25, 0.2008, 0.3922], ["S", "2e", 0.25, 0, 0.5543], ["Br", "2f", 0.25, 0.5, 0.0406]], "relaxed_in": "r²SCAN+rVV10", "starting_structure": "a calculated one, made by putting other elements into a structure from the Materials Project or the Crystallography Open Database and relaxing it with the learned potential PET-OMat"}, "values": {"band_gap_eV": 5.33, "gap_type": "direct", "valence_top_at": "Γ", "conduction_bottom_at": "Γ", "least_direct_gap_eV": 5.33, "band_gap_with_spin_orbit_eV": 5.26}, "ground_state": {"method": "r²SCAN+rVV10", "program": "dft", "energy_above_hull_meV_per_atom": 33, "band_gap_eV": 4.62, "magnetic_order": "none"}, "notes_on_the_results": {"notes": ["The gap with spin–orbit coupling is HSE06's, less the 0.07 eV that the coupling takes from the gap in r²SCAN on this structure.", "The remaining notes are on the crystal's structure and ground state.", "The crystal's relaxation moved far from the starting structure."]}, "run_times": {"this_property": ["HSE06 single point with band energies (10 atoms, 24 k-points, bands at 5 k-points): 15 s on 16 vCPUs (Intel Xeon).", "r²SCAN single point, 2 runs (10 atoms): 12 s (144 k-points) and 13 s (36 k-points) on 4 vCPUs (Intel Xeon).", "r²SCAN single point with band energies, 2 runs (10 atoms, 36 k-points): 6 s (bands at 4 k-points) and 11 s (bands at 72 k-points) on 4 vCPUs (Intel Xeon).", "r²SCAN+SOC single point with band energies (10 atoms, 36 k-points, with a search for the band edges over many further k-points): 9 s on 16 vCPUs (Intel Xeon).", "Together these used 9.2 vCPU-minutes.", "Of these, the runs added for a study of the band edges with spin–orbit coupling (methods run: r²SCAN, r²SCAN+SOC) used 5.2 vCPU-minutes.", "A calculation may also rest on runs that weren't added for it."]}}